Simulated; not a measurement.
{"formula": "Ag2GaAl2", "space_group": "P-3m1", "property": "orbital make-up of the electronic states", "method": {"name": "r²SCAN, with Löwdin's projections of the states", "program": "our DFT code", "known_error": "In our tests on 61 crystals, our DFT code and VASP agreed within 0.05 eV on a centre and 1 point on a share nine times in ten, but another choice of orbitals often changes a share by 10 to 60% of itself, and typically moves a centre by 0.1 eV, or by 0.3 for an early metal's d and 0.7 for a metal's p."}, "notes": ["Our DFT code projects the states on free atoms' orbitals, made orthogonal by Löwdin's method, and our own script averages over energy, so counts and shares are approximate.", "A shell's centre is the mean energy of the middle 80% of its filled states, over all its element's atoms, and its marks are the means around their 10% and 90% points. Its count includes its share of the bonds, so a formally empty shell has one too.", "Energies are from the Fermi level, and states are counted down to −12 eV, or −17 for Ga 4s, Ga 4p and Al 3p. A shell may have gaps between its marks, so its centre is a mean and needn't be a level. Weight in a distant band can pull a mark far out, and the centre too.", "Densities of states are of both spins, and are converged to about 5%, except beside narrow peaks and in dips. Those at the Fermi level are averaged over about 0.1 eV, so beside a steep edge they take in its tail.", "The rest of the states lies in shells that aren't named, such as most elements' outer s, or in no orbital, as between the atoms. Most metals' empty p shells aren't projected on, so their neighbours' counts and shares take in part of that weight."], "values": {"filled_shells": {"Ag 4d": {"electrons_per_atom": 9.8, "centre_eV": -5.68, "lower_mark_eV": -6.9, "upper_mark_eV": -4.3}, "Ga 4s": {"electrons_per_atom": 1.3, "centre_eV": -5.9, "lower_mark_eV": -9.9, "upper_mark_eV": -1.0}, "Ga 4p": {"electrons_per_atom": 2.2, "centre_eV": -4.0, "lower_mark_eV": -8.5, "upper_mark_eV": -0.7}, "Al 3p": {"electrons_per_atom": 2.2, "centre_eV": -4.59, "lower_mark_eV": -8.7, "upper_mark_eV": -1.0}}, "states_at_the_fermi_level_per_eV_per_atom": 0.33, "mean_states_per_eV_per_atom_in_ranges_from_the_fermi_level": {"−1.5 to 0 eV": 0.29, "−0.3 to 0 eV": 0.26, "0 to 0.3 eV": 0.36, "0 to 1.5 eV": 0.37}, "shares_at_the_fermi_level_percent": {"Al 3p": 28, "Ga 4p": 19, "Ga 4s": 8, "Ag 4d": 7, "the rest": 37}, "states_at_the_fermi_level_per_eV_per_atom_of_its_element": {"Ag 4d": 0.06, "Ga 4s": 0.13, "Ga 4p": 0.32, "Al 3p": 0.23}}, "structure": {"cell": {"a": 2.941, "c": 11.144}, "sites": [["Ag", "2d", "1/3", "2/3", 0.2064], ["Ga", "1a", 0, 0, 0], ["Al", "2d", "1/3", "2/3", 0.5969]], "relaxed_in": "r²SCAN", "starting_structure": "a calculated one from the Alexandria database"}, "ground_state": {"method": "r²SCAN", "program": "our DFT code", "energy_above_hull_meV_per_atom": 78, "magnetic_order": "none"}, "notes_on_the_results": {"notes": ["Within 1.5 eV of the Fermi level the density of states, per eV and atom and averaged over about 0.1 eV, is highest (0.40) at +0.40 eV. Within 1.5 eV of the Fermi level it is lowest (0.25) at −0.20 eV."]}, "run_times": {"this_property": ["Our DFT code, r²SCAN single point with density of states (5 atoms, 784 k-points, 4,056-point k-mesh for the density of states): 39 s on 4 vCPUs (Intel Xeon)."]}}